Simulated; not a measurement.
{"formula": "WPt8Zn2", "space_group": "C2/m", "property": "relaxed structure and formation energy", "method": {"name": "r²SCAN", "program": "our DFT code", "known_error": "On alloys and other crystals with few anions or none in our tests, it missed measured formation enthalpies by 0.05 eV per atom and volumes by 1.5% on average. Its competing phases and elements may have used any of our builds. Put on one zero, their energies agreed within 0.13 meV per atom in nine of ten, but about one magnetic run in fifty ended in another state."}, "notes": ["A learned potential took the relaxation's first steps, and DFT finished it. No distortion of lower symmetry was looked for, except any that an order of spins or orbitals brings, so the crystal may be unstable against one.", "The values with spin–orbit coupling rest on a further run, with no atom moved. All the others leave it out. In our tests on six compounds, our DFT code and VASP differed by 0.01 eV per atom on average in the coupling's effect on the formation energy.", "The hull is built from a list of measured and predicted phases of these elements, in the same method. Most of those were relaxed by a learned potential and then loosely by DFT, which in a few left the potential's cell as it was.", "In our tests the cohesive energies of 22 transition metals missed by 0.4 eV per atom on average, and a compound carries its elements' errors in proportion.", "The states at the Fermi level are averaged over about 0.1 eV.", "A label such as Pt1 counts that element's sites, in the structure's order.", "The formation energy is relative to bcc W, fcc Pt and hcp Zn.", "Our list of phases has no other structure of this formula, so none was compared."], "structure": {"cell": {"a": 14.015, "b": 3.948, "c": 6.215, "beta": 106.76}, "sites": [["W", "2a", 0, 0, 0], ["Pt", "4i", 0.098, 0, 0.4483], ["Pt", "4i", 0.1815, 0, 0.9224], ["Pt", "4i", 0.3631, 0, 0.8186], ["Pt", "4i", 0.4553, 0, 0.2733], ["Zn", "4i", 0.2788, 0, 0.3634]], "relaxed_in": "r²SCAN", "before_relaxation": {"source": "a calculated one from the Alexandria database", "space_group": "C2/m", "cell": {"a": 14.146, "b": 3.975, "c": 6.275, "beta": 106.74}, "sites": [["W", "2a", 0, 0, 0], ["Pt", "4i", 0.0971, 0, 0.448], ["Pt", "4i", 0.1815, 0, 0.9219], ["Pt", "4i", 0.3636, 0, 0.8191], ["Pt", "4i", 0.4553, 0, 0.273], ["Zn", "4i", 0.2784, 0, 0.3635]]}}, "values": {"formation_energy_eV_per_atom": -0.335, "energy_above_hull_meV_per_atom": 53, "cohesive_energy_eV_per_atom": 5.46, "band_gap_eV": 0.0, "states_at_fermi_level_per_eV_per_atom": 0.64, "unenhanced_sommerfeld_coefficient_mJ_per_K2_per_mol_of_atoms": 1.5, "density_g_per_cm3": 18.92, "volume_Å3_per_atom": 14.97, "magnetic_order": "none", "formation_energy_with_spin_orbit_eV_per_atom": -0.314, "band_gap_with_spin_orbit_eV": 0.0, "states_at_fermi_level_with_spin_orbit_per_eV_per_atom": 0.6, "dimensions_of_bonding": 3, "is_polar": false, "nearest_neighbours_Å": {"Pt–Zn": 2.66, "W–Pt": 2.72, "Pt–Pt": 2.73}, "neighbours": {"W": "12 Pt at 2.72 to 2.79 Å [cuboctahedron]", "Pt1": "3 Zn (2 at 2.66 and 1 at 2.73 Å), 1 W at 2.73 Å and 8 Pt at 2.73 to 3.00 Å [cuboctahedron]", "Pt2": "3 Zn (1 at 2.69 and 2 at 2.82 Å), 1 W at 2.72 Å and 8 Pt at 2.73 to 2.84 Å [cuboctahedron]", "Pt3": "7 Pt at 2.73 to 2.80 Å, 3 Zn (1 at 2.73 and 2 at 2.80 Å) and 2 W at 2.76 Å [cuboctahedron]", "Pt4": "1 Zn at 2.69 Å, 9 Pt at 2.73 to 2.86 Å and 2 W at 2.79 Å [cuboctahedron]", "Zn": "10 Pt at 2.66 to 2.82 Å and 2 Zn at 2.87 Å [cuboctahedron]"}, "shortest_distances_of_other_pairs_Å": {"W–Zn": 3.91, "W–W": 3.95}, "lowest_mixture_of_other_formulas": [{"formula": "WPt9Zn2", "space_group": "P4/mmm", "share_of_atoms": 0.545, "formation_energy_eV_per_atom": -0.37, "structure_is_from": "Alexandria"}, {"formula": "WPt6Zn", "space_group": "P4/mmm", "share_of_atoms": 0.364, "formation_energy_eV_per_atom": -0.357, "structure_is_from": "OQMD"}, {"formula": "PtZn", "space_group": "P4/mmm", "share_of_atoms": 0.091, "formation_energy_eV_per_atom": -0.632, "structure_is_from": "the Materials Project"}], "energy_above_that_mixture_meV_per_atom": 53}, "notes_on_the_results": {"notes": ["No lower state came from starting with parallel spins."]}, "run_times": {"relaxation_and_ground_state": ["The learned potential PET-MAD, first guess at the structure, which DFT may not use (11 atoms): 12 s on 4 vCPUs (AMD EPYC).", "Our DFT code, r²SCAN single point, 2 runs (11 atoms): 12 s (72 k-points, spin-polarised) and 21 s (200 k-points, light settings) on 4 vCPUs.", "Our DFT code, r²SCAN single point, 3 runs (11 atoms): from 8 s (200 k-points, spin-polarised, light settings) to 19 s (600 k-points) on 16 vCPUs, summing to 35 s.", "Our DFT code, r²SCAN relaxation (11 atoms, 240 k-points, 6 steps): 70 s on 16 vCPUs (Intel Xeon).", "Our DFT code, r²SCAN single point with band energies (11 atoms, 336 k-points, bands at 404 k-points): 10 s on 16 vCPUs (AMD EPYC).", "Our DFT code, r²SCAN single point with density of states (11 atoms, 135 k-points, 1,080-point k-mesh for the density of states): 10 s on 16 vCPUs (AMD EPYC).", "Our DFT code, r²SCAN+SOC single point with density of states (11 atoms, 135 k-points, 1,080-point k-mesh for the density of states): 35 s on 16 vCPUs (AMD EPYC).", "Together these used 46 vCPU-minutes."]}}